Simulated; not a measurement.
{"formula": "AuF2", "space_group": "Immm", "property": "effective masses", "method": {"name": "r²SCAN+rVV10 without spin–orbit coupling or phonons, as the bare bands' conductivity masses, averaged over each edge's carriers at 300 K", "program": "The DFT code and BoltzTraP2 26.3.1", "known_error": "We have no test on magnets or on bands as narrow as its holes', whose masses depend strongly on the functional, and whose real carriers often hop as small polarons."}, "notes": ["A carrier's mass is the harmonic mean over directions.", "The distance to the next band is the least at one k-point, among the states within 0.1 eV of the edge.", "The masses are averaged over magnetic domains.", "Spin–orbit coupling on its heavy atoms can change the masses markedly.", "The moments are held in their order, which a real crystal may have lost at 300 K. Another order, even of nearly the same energy, can halve or double a heavy mass.", "The remaining notes are on the crystal's structure and ground state.", "Without a U, the gap in r²SCAN+rVV10 of a compound with moments on an open d shell can be several times too narrow.", "With spin–orbit coupling a gap in r²SCAN+rVV10 is usually too narrow, so it needn't be nearer the real one than the gap without.", "r²SCAN+rVV10 can choose the wrong magnetic order, or give one to a crystal that really has none."], "caution": "Some of these results are doubtful; see the notes after them.", "values": {"electron_mass_mₑ": 1.7, "electron_masses_by_direction_mₑ": {"along a": 0.61, "along b": 17, "along c": 20}, "electron_density_of_states_mass_mₑ": 5.0, "effective_density_of_conduction_states_at_300_K_per_cm3": 2.8e+20, "distance_to_the_next_conduction_band_of_its_spin_eV": 2.67, "hole_mass_mₑ": 4.3, "hole_masses_by_direction_mₑ": {"along a": 1.7, "along b": 20, "along c": 20}, "hole_density_of_states_mass_mₑ": 8.6, "effective_density_of_valence_states_at_300_K_per_cm3": 6.4e+20, "distance_to_the_next_valence_band_of_its_spin_eV": 0.6}, "structure": {"cell": {"a": 3.409, "b": 4.832, "c": 5.628}, "sites": [["Au", "2a", 0, 0, 0], ["F", "4j", 0.5, 0, 0.2225]], "relaxed_in": "r²SCAN+rVV10", "starting_structure": "a calculated one from the Open Quantum Materials Database"}, "ground_state": {"method": "r²SCAN+rVV10", "program": "dft", "energy_above_hull_meV_per_atom": 119, "magnetic_order": "antiferromagnetic"}, "notes_on_the_results": {"notes": ["The gap of these bands, 1.06 eV, is well under HSE06's, 2.69, so their edges may be other states than the real ones, or have other shapes.", "The magnetic cell is twice as large as the crystal's primitive cell. That folds the bands, so the next band can be the same one, brought from another wavevector.", "The remaining notes are on the crystal's structure and ground state.", "The crystal's relaxation began in space group C2/m with 3 atoms in the primitive cell, and ended within 0.03 Å of the higher symmetry of space group Immm.", "Another structure of this formula, one built by analogy with a form of AgF₂, in space group Cmce, lies 48 meV per atom below the crystal.", "In its magnetic order, a distortion strains the crystal by up to 0.3%, which is averaged out in the structure that is given."]}, "run_times": {"this_property": ["r²SCAN+rVV10 single point with band energies, 5 runs (6 atoms, 486 k-points, spin-polarised): from 14 s (bands at 272 k-points) to 21 s (bands at 314 k-points) on 16 vCPUs (AMD EPYC), summing to 85 s.", "BoltzTraP2, band interpolation and Boltzmann transport (6 atoms, 4 bands, 850 irreducible k-points): 39 s on 4 vCPUs (AMD EPYC).", "Together these used 25 vCPU-minutes."]}}